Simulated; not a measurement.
{"formula": "Hf2AuSb3", "space_group": "P-4m2", "property": "plasma frequency and Fermi velocity", "method": {"name": "r²SCAN", "program": "The DFT code and BoltzTraP2 26.3.1", "known_error": "In our tests on 28 metals, its plasma frequencies missed the measured ones by 13% in the median and were mostly too high, most of all in the magnets Fe and FeSn, at 1.7 and 2.6 times the measured."}, "notes": ["BoltzTraP2 interpolated the bands from 936 irreducible k-points. The sums over the Fermi surface are at 300 K, without spin–orbit coupling. The plasma frequency is Drude's, unscreened. All electrons are taken to have one mean free path λ, which isn't calculated. Correlations that make electrons heavier are left out."], "structure": {"cell": {"a": 3.983, "c": 8.576}, "sites": [["Hf", "2g", 0, 0.5, 0.2681], ["Au", "1a", 0, 0, 0], ["Sb", "1b", 0.5, 0.5, 0], ["Sb", "2g", 0, 0.5, 0.6232]], "relaxed_in": "r²SCAN", "starting_structure": "a calculated one, made by putting other elements into a structure from the Materials Project or the Crystallography Open Database and relaxing it with the learned potential PET-OMat"}, "values": {"plasma_frequency_eV": 4.41, "rms_fermi_velocity_1e5_m_per_s": 6.08, "resistivity_times_mean_free_path_1e-16_ohm_m2": 17.7, "lowest_plasma_frequency_eV": 2.41, "highest_plasma_frequency_eV": 5.12, "resistivity_times_mean_free_path_along_best_axis_1e-16_ohm_m2": 14.3, "resistivity_times_mean_free_path_along_worst_axis_1e-16_ohm_m2": 34.2}, "ground_state": {"method": "r²SCAN", "program": "dft", "energy_above_hull_meV_per_atom": 29, "magnetic_order": "none"}, "notes_on_the_results": {"notes": ["The plasma frequency is 5.12 eV in the ab plane and 2.41 along c, with a root mean square of 4.41. On their own k-mesh, these sums have 0.46 states per eV and atom at the Fermi level.", "The resistivity times λ is 14.3 × 10⁻¹⁶ Ω m² in the ab plane and 34.2 along c, with a harmonic mean of 17.7."]}, "run_times": {"this_property": ["r²SCAN single point with band energies, 2 runs (6 atoms, 300 k-points): 19 s (bands at 65 k-points) and 24 s (bands at 147 k-points) on 4 vCPUs (AMD EPYC).", "r²SCAN single point with band energies, 5 runs (6 atoms, 300 k-points): from 13 s (bands at 360 k-points) to 25 s (bands at 936 k-points) on 16 vCPUs (AMD EPYC), summing to 95 s.", "BoltzTraP2, band interpolation and Boltzmann transport, 4 runs (6 atoms, 4 bands): from 4 s (65 irreducible k-points) to 9 s (936 irreducible k-points) on 4 vCPUs (AMD EPYC), summing to 24 s.", "Together these used 30 vCPU-minutes."]}}